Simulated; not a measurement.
{"material": "amorphous Ge₇₃Ga₁₈Ta₉ oxide", "family": "optical oxide films and glasses", "design": {"base": "Ge", "second": "Ta", "second_percent": 9, "third": "Ga", "third_percent": 18, "fourth": null, "fourth_percent": 0}, "nominal_atomic_percent": {"Ga": 6.09, "Ge": 24.7, "O": 66.16, "Ta": 3.05}, "method": "One cell of this glass, which learned potentials quenched from the melt and DFT then relaxed. One cell's values scatter about the glass's. Springs kept the hot anions from pairing. So fast a quench leaves more disorder than a real glass has, and the composition may really crystallise or unmix. VASP then calculated the cells in r²SCAN+rVV10 at one k-point, without spin. A cell counts as relaxed if no force is over 0.15 eV/Å. A learned potential proposes how the ions follow a strain or a field, and directions in which it slides are pinned. That can leave one cell's modulus a fifth too high. The moduli are Voigt's averages, an upper bound. Neighbours are counted within 1.32 times the cation's usual distance to its three nearest anions, and their means are over the cations. The mean bond length averages each kind of bond's median. The formation energy is from the elements' crystals and molecules, whose runs had their own cutoff and k-meshes, with no correction. The electrons' responses are plain r²SCAN's. The spectrum is of independent electrons on a finer mesh, with the empty bands raised by HSE06's shift. Tauc's line is fitted where α is 30,000 to 200,000 per cm, and no gap is given where it ends well below the cells' lowest transitions. The index is at 633 nm, from ε∞ in a finite field, with that spectrum's dispersion.", "check_against_measurements": {"summary": "Against measurements on dense films and bulk glasses of oxides and oxynitrides, this method's mean error, and its root-mean-square error in a change, were: density 1% low and 5% (45 cases); Young's modulus 18% low and 21% (29 cases); index 1% high and 3% (34 cases); dielectric constant κ 3% low and 37% (76 cases); Tauc gap 13% low and 23% (31 cases, and 1 with no value). Over amorphous materials of all sorts, they were 1% high and 2% for 50 bond lengths, and 1% high and 13% for 53 coordination numbers. No formation energy or thermal conductivity was compared.", "properties": {"density": {"bar": "met", "least_change_taken_as_resolved": "12%"}, "Young's modulus": {"bar": "missed, with an error in a change of 21% (23% among films), against a bar of 11% and 64% for predicting no change", "least_change_taken_as_resolved": "26%"}, "refractive index": {"bar": "missed, with an error in a change of 4.1% among films, against a bar of 3.5% and 19% for predicting no change", "least_change_taken_as_resolved": "7%"}, "dielectric constant κ": {"bar": "missed, with an error in a change of 37% (45% among films), against a bar of 15% and 90% for predicting no change", "least_change_taken_as_resolved": "57%"}, "Tauc gap": {"bar": "missed, with an error in a change of 23%, against a bar of 9% and 39% for predicting no change", "least_change_taken_as_resolved": "26%"}, "mean bond length": {"bar": "missed, with an error in a change of 2.7% among films, against a bar of 2% and 22% for predicting no change", "least_change_taken_as_resolved": "4%"}, "mean coordination number": {"bar": "missed, with an error in a change of 13% (15% among films), against a bar of 10% and 69% for predicting no change", "least_change_taken_as_resolved": "17%"}}}, "atoms_in_the_cell": {"Ga": 5, "Ge": 25, "O": 65, "Ta": 3}, "density_g_per_cm3": 3.976, "youngs_modulus_gpa": 53.405, "mean_coordination": 4.273, "mean_bond_length_angstrom": 1.799, "formation_energy_ev_per_atom": -1.856, "static_dielectric_constant": 6.568, "refractive_index": 1.676, "tauc_gap_ev": 4.671, "bulk_modulus_gpa": 32.462, "shear_modulus_gpa": 21.784, "electronic_dielectric_constant": 2.74, "hse06_gap_between_levels_at_gamma_ev": 4.511, "failures": [], "structure_from_the_learned_potential": {"cubic_cell_side_angstrom": 11.719, "positions_angstrom": {"Ga": [[5.425, 1.445, 3.715], [0.799, 6.903, 10.514], [5.228, 9.178, 0.726], [0.296, 11.338, 3.884], [7.208, 1.171, 0.709]], "Ge": [[1.451, 4.21, 0.134], [2.742, 0.604, 5.517], [3.745, 2.642, 7.508], [6.421, 4.031, 11.689], [10.153, 4.825, 9.768], [9.386, 11.016, 8.833], [8.486, 4.281, 7.018], [6.453, 6.974, 4.431], [2.133, 9.637, 1.884], [11.473, 7.865, 1.556], [4.706, 8.482, 6.407], [8.966, 5.276, 3.999], [2.1, 1.645, 10.013], [3.918, 3.667, 1.774], [10.231, 0.06, 1.11], [2.48, 9.959, 7.808], [5.812, 4.16, 8.373], [6.899, 1.723, 6.606], [5.263, 6.392, 1.579], [10.67, 1.707, 10.421], [10.203, 4.825, 1.103], [4.823, 11.633, 10.507], [4.382, 10.19, 3.821], [6.457, 10.617, 8.015], [7.277, 10.697, 2.609]], "O": [[4.066, 4.288, 8.076], [1.861, 3.316, 10.399], [9.353, 4.318, 2.562], [9.292, 5.088, 11.314], [11.434, 5.916, 9.485], [8.473, 11.654, 1.348], [4.052, 5.341, 2.235], [1.934, 10.781, 9.242], [1.839, 10.58, 3.291], [6.083, 10.334, 3.946], [3.473, 2.195, 5.863], [6.47, 4.377, 9.933], [6.846, 9.593, 1.345], [10.678, 3.167, 9.511], [1.429, 8.063, 2.099], [3.463, 0.986, 10.846], [1.357, 8.419, 9.686], [4.472, 10.084, 11.118], [5.318, 6.959, 5.783], [10.195, 1.658, 0.357], [11.547, 8.224, 11.55], [11.131, 6.189, 1.644], [3.925, 9.689, 2.16], [8.642, 10.326, 3.65], [11.067, 0.328, 2.571], [6.513, 2.107, 4.996], [10.797, 10.703, 11.577], [4.378, 2.715, 3.095], [8.294, 2.537, 7.253], [3.989, 0.2, 4.232], [6.15, 9.21, 7.057], [7.84, 10.231, 9.037], [9.367, 4.488, 5.534], [6.283, 0.693, 10.971], [7.696, 8.157, 4.665], [6.774, 4.812, 7.085], [7.62, 2.906, 0.477], [1.844, 5.862, 11.562], [4.729, 7.492, 0.38], [2.51, 1.758, 8.301], [7.214, 5.426, 4.125], [3.212, 11.195, 6.756], [1.077, 0.699, 5.155], [9.375, 0.786, 9.667], [5.053, 11.309, 8.772], [10.817, 9.931, 8.977], [3.559, 8.571, 7.73], [0.519, 0.851, 10.237], [9.879, 8.358, 6.236], [9.793, 6.803, 3.956], [9.09, 5.106, 8.404], [11.005, 10.1, 4.87], [6.372, 0.611, 2.35], [3.788, 9.115, 5.027], [5.589, 2.352, 7.805], [9.796, 11.239, 7.113], [4.804, 3.408, 0.265], [1.039, 9.42, 6.952], [11.49, 3.829, 0.461], [2.236, 3.391, 1.457], [10.42, 8.853, 2.508], [6.632, 5.486, 0.917], [7.008, 0.033, 6.809], [5.656, 7.426, 2.951], [1.738, 10.255, 0.312]], "Ta": [[0.612, 9.961, 10.508], [10.935, 9.754, 6.759], [9.471, 8.697, 4.241]]}}, "structure_relaxed_by_dft": {"cubic_cell_side_angstrom": 11.61, "positions_angstrom": {"Ga": [[5.2, 1.398, 3.773], [0.959, 6.984, 10.25], [5.175, 9.062, 0.693], [0.31, 11.304, 3.972], [7.058, 1.227, 0.819]], "Ge": [[1.513, 4.155, 11.389], [2.768, 0.379, 5.754], [3.761, 2.608, 7.432], [6.372, 4.087, 11.562], [10.11, 4.869, 9.578], [9.212, 11.016, 8.818], [8.484, 4.224, 6.87], [6.394, 6.836, 4.45], [2.143, 9.627, 1.882], [11.443, 7.833, 1.482], [4.566, 8.27, 6.409], [8.934, 5.2, 3.864], [2.045, 1.338, 9.757], [3.796, 3.563, 1.7], [10.11, 0.226, 1.287], [2.361, 9.59, 8.058], [5.802, 4.176, 8.256], [6.842, 1.727, 6.492], [5.155, 6.311, 1.649], [10.487, 1.825, 10.403], [10.147, 4.819, 0.936], [4.794, 11.534, 10.422], [4.377, 9.959, 3.857], [6.323, 10.535, 7.876], [7.186, 10.577, 2.61]], "O": [[4.039, 4.276, 7.963], [1.79, 3.085, 10.038], [9.364, 4.276, 2.414], [9.167, 5.134, 11.092], [11.385, 5.989, 9.316], [8.367, 0.031, 1.451], [4.105, 5.141, 2.397], [1.879, 10.914, 9.24], [1.779, 10.462, 3.328], [6.077, 10.083, 3.963], [3.599, 1.994, 5.817], [6.475, 4.436, 9.808], [6.806, 9.499, 1.292], [10.444, 3.145, 9.287], [1.534, 7.997, 1.947], [3.45, 1.02, 10.736], [1.503, 8.618, 9.528], [4.435, 9.931, 10.924], [5.284, 6.764, 5.819], [10.126, 1.807, 0.489], [11.569, 8.267, 11.346], [11.165, 6.143, 1.429], [3.922, 9.674, 2.139], [8.584, 10.179, 3.609], [10.944, 0.535, 2.746], [6.381, 2.187, 4.909], [10.658, 10.658, 0.112], [4.01, 2.346, 2.864], [8.287, 2.478, 7.125], [3.965, 0.019, 4.385], [5.994, 9.091, 6.992], [7.693, 10.167, 8.931], [9.363, 4.388, 5.373], [6.247, 0.671, 10.938], [7.679, 7.982, 4.673], [6.765, 4.75, 6.929], [7.535, 2.94, 0.513], [2.028, 5.786, 11.096], [4.524, 7.394, 0.469], [2.502, 1.605, 8.056], [7.176, 5.318, 4.009], [3.209, 10.715, 6.852], [1.088, 0.547, 5.407], [9.167, 0.806, 9.8], [5.003, 11.336, 8.671], [10.66, 9.938, 9.011], [3.463, 8.211, 7.766], [0.364, 0.783, 10.218], [9.757, 8.31, 6.235], [9.784, 6.719, 3.815], [9.105, 5.171, 8.169], [10.884, 10.027, 4.872], [6.216, 0.567, 2.416], [3.706, 8.803, 4.947], [5.602, 2.354, 7.77], [9.674, 11.255, 7.122], [4.741, 3.462, 0.2], [0.947, 9.271, 7.032], [11.383, 3.916, 0.049], [2.125, 3.456, 1.25], [10.444, 8.814, 2.486], [6.573, 5.541, 0.907], [6.873, 0.018, 6.62], [5.561, 7.362, 3.005], [1.733, 10.36, 0.357]], "Ta": [[0.496, 10.119, 10.533], [10.79, 9.728, 6.762], [9.423, 8.588, 4.225]]}}, "run_times": ["melt and quench on the learned potential PET-MAD-S 1.6 (with VASP's single points, to correct its pressure), 6 runs (98 to 103 atoms): 9,445 to 12,781 s each on 4 vCPUs (AMD EPYC, Intel Xeon).", "r²SCAN+rVV10 relaxation in VASP, 6 runs (98 to 103 atoms): 656 to 3,853 s each on 16 vCPUs (AMD EPYC, Intel Xeon).", "r²SCAN response to a field in VASP, 4 runs (98 to 103 atoms): 1,637 to 4,235 s each on 16 vCPUs (AMD EPYC, Intel Xeon).", "r²SCAN+rVV10 force constants in VASP, 4 runs (98 to 103 atoms): 1,333 to 1,620 s each on 16 vCPUs (AMD EPYC, Intel Xeon).", "r²SCAN+rVV10 elastic constants in VASP, 6 runs (98 to 103 atoms): 1,656 to 2,595 s each on 16 vCPUs (AMD EPYC, Intel Xeon).", "HSE06 levels in VASP, 4 runs (98 to 103 atoms): 287 to 586 s each on 16 vCPUs (AMD EPYC, Intel Xeon).", "r²SCAN optical spectrum in VASP, 4 runs (98 to 103 atoms): 843 to 1,729 s each on 16 vCPUs (AMD EPYC, Intel Xeon).", "r²SCAN response to a field in VASP (again, by damped steps, as the Born charges had missed their sum rule), 2 runs (98 atoms): 2,666 to 4,863 s each on 16 vCPUs (AMD EPYC, Intel Xeon)."]}